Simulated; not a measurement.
{"formula": "LiBaAs", "space_group": "P-6m2", "property": "relaxed structure and formation energy", "method": {"name": "r²SCAN+rVV10", "program": "dft", "known_error": "On compounds with a large volume per atom in our tests, it missed measured formation enthalpies by 0.06 eV per atom and volumes by 1.7% on average. Its competing phases and elements may have used any of our builds. Put on one zero, their energies agreed within 0.13 meV per atom in nine of ten, but about one magnetic run in fifty ended in another state."}, "notes": ["A learned potential took the relaxation's first steps, and DFT finished it. No distortion of lower symmetry was looked for, except any that an order of spins or orbitals brings, so the crystal may be unstable against one.", "The hull is built from a list of measured and predicted phases of these elements, in the same method. Most of those were relaxed by a learned potential and then loosely by DFT, which in a few left the potential's cell as it was.", "The formation energy is relative to bcc Li, bcc Ba and grey As.", "A real form can lie above another if it is made at high pressure or temperature. DFT can also misrank two forms, as r²SCAN puts rutile above anatase, and hcp Co above bcc."], "caution": "Some of these results are doubtful; see the notes after them.", "values": {"formation_energy_eV_per_atom": -1.146, "energy_above_hull_meV_per_atom": 44, "cohesive_energy_eV_per_atom": 3.45, "band_gap_eV": 0.95, "gap_is_direct": true, "least_direct_gap_eV": 0.95, "density_g_per_cm3": 4.53, "volume_Å3_per_atom": 26.79, "magnetic_order": "none", "dimensions_of_bonding": 3, "is_polar": false, "nearest_neighbours_Å": {"Li–As": 2.6, "Li–Ba": 3.46}, "neighbours": {"Li": "3 As at 2.60 Å and 6 Ba at 3.46 Å [LiAs₃ trigonal plane]", "Ba": "6 Li at 3.46 Å and 6 As at 3.46 Å [BaAs₆ trigonal prism]", "As": "3 Li at 2.60 Å and 6 Ba at 3.46 Å"}, "lowest_mixture_of_other_formulas": [{"formula": "Li4BaAs2", "space_group": "R-3m", "share_of_atoms": 0.583, "formation_energy_eV_per_atom": -0.989, "structure_is_from": "OQMD"}, {"formula": "Ba3As2", "space_group": "I-42d", "share_of_atoms": 0.417, "formation_energy_eV_per_atom": -1.353, "structure_is_by_analogy": true}], "energy_above_that_mixture_meV_per_atom": -6}, "structure": {"cell": {"a": 4.506, "c": 4.571}, "sites": [["Li", "1a", 0, 0, 0], ["Ba", "1d", "1/3", "2/3", 0.5], ["As", "1e", "2/3", "1/3", 0]], "relaxed_in": "r²SCAN+rVV10", "before_relaxation": {"source": "a calculated one from the Materials Project", "space_group": "P-6m2", "cell": {"a": 4.532, "c": 4.605}, "sites": [["Li", "1a", 0, 0, 0], ["Ba", "1d", "1/3", "2/3", 0.5], ["As", "1e", "2/3", "1/3", 0]]}}, "notes_on_the_results": {"notes": ["Through its 3 As, Li shares edges with 6 Ba, and corners with 6 Li (Li–As–Li 120°) and 6 Ba. Through its 6 As, Ba shares faces with 2 Ba, edges with 6 Li and 6 Ba, and corners with 6 Li and 12 Ba (Ba–As–Ba 136°).", "The crystal lies 44 meV per atom above another structure of this formula, one built by analogy with a form of LiBaP, in space group P6_3/mmc. That structure has a formation energy of −1.191 eV per atom and 26.9 Å³ per atom, and is listed with 6 atoms in its primitive cell. On its own mesh of k-points, that structure's gap is 1.3 eV in r²SCAN+rVV10.", "The relaxed crystal is itself among the listed phases, one from the Materials Project, and the Materials Project or the COD lists a sample in its space group.", "No moments survive from a start with parallel spins.", "The band gap is direct, at Γ.", "At its size, the gap in r²SCAN+rVV10 is typically 20 to 40% too narrow, by our tests, and can be under half the real one."]}, "run_times": {"relaxation_and_ground_state": ["r²SCAN+rVV10 single point, 2 runs (3 atoms): 7 s (8×8×8 k-mesh) and 14 s (5×5×5 k-mesh, spin-polarised) on 4 vCPUs (AMD EPYC).", "r²SCAN+rVV10 relaxation (3 atoms, 7×7×7 k-mesh, 5 steps): 8 s on 4 vCPUs (AMD EPYC).", "r²SCAN+rVV10 single point with band energies, 2 runs (3 atoms, 7×7×7 k-mesh): 6 s (bands at 3 k-points) and 14 s (bands at 133 k-points) on 4 vCPUs (AMD EPYC).", "Together these used 3.3 vCPU-minutes."]}}